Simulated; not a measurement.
{"formula": "LaGe3", "space_group": "R-3m", "property": "plasma frequency and Fermi velocity", "method": {"name": "r²SCAN", "program": "The DFT code and BoltzTraP2 26.3.1", "known_error": "In our tests on 28 metals, its plasma frequencies missed the measured ones by 13% in the median and were mostly too high, most of all in the magnets Fe and FeSn, at 1.7 and 2.6 times the measured."}, "notes": ["BoltzTraP2 interpolated the bands from 5975 irreducible k-points. The sums over the Fermi surface are at 300 K, without spin–orbit coupling. The plasma frequency is Drude's, unscreened. All electrons are taken to have one mean free path λ, which isn't calculated. Correlations that make electrons heavier are left out."], "caution": "The crystal's structure or ground state is in some doubt; see the notes after the results.", "structure": {"cell": {"a": 6.425, "c": 22.12}, "sites": [["La", "3a", 0, 0, 0], ["La", "6c", 0, 0, 0.2167], ["Ge", "9e", 0.5, 0, 0], ["Ge", "18h", 0.1361, 0.8639, 0.5575]], "relaxed_in": "r²SCAN", "starting_structure": "a calculated one from the Open Quantum Materials Database"}, "values": {"plasma_frequency_eV": 5.12, "rms_fermi_velocity_1e5_m_per_s": 7.14, "resistivity_times_mean_free_path_1e-16_ohm_m2": 14.8, "lowest_plasma_frequency_eV": 4.08, "highest_plasma_frequency_eV": 6.74, "resistivity_times_mean_free_path_along_best_axis_1e-16_ohm_m2": 9.66, "resistivity_times_mean_free_path_along_worst_axis_1e-16_ohm_m2": 20.1}, "ground_state": {"method": "r²SCAN", "program": "dft", "energy_above_hull_meV_per_atom": 101, "magnetic_order": "none"}, "notes_on_the_results": {"notes": ["The plasma frequency is 4.08 eV in the ab plane and 6.74 along c, with a root mean square of 5.12. On their own k-mesh, these sums have 0.43 states per eV and atom at the Fermi level.", "The resistivity times λ is 20.1 × 10⁻¹⁶ Ω m² in the ab plane and 9.66 along c, with a harmonic mean of 14.8.", "The remaining notes are on the crystal's structure and ground state.", "Another structure of this formula, one built by analogy in space group Cmcm, lies 22 meV per atom below the crystal."]}, "run_times": {"this_property": ["r²SCAN single point with band energies (12 atoms, 196 k-points, bands at 40 k-points): 21 s on 4 vCPUs (AMD EPYC).", "r²SCAN single point with band energies, 12 runs (12 atoms, 196 k-points): from 11 s (bands at 94 k-points) to 85 s (bands at 1,992 k-points) on 16 vCPUs (AMD EPYC), summing to 8.2 min.", "BoltzTraP2, band interpolation and Boltzmann transport, 5 runs (12 atoms, 6 bands): from 6 s (40 irreducible k-points) to 20 s (1,744 irreducible k-points) on 4 vCPUs (AMD EPYC), summing to 47 s.", "BoltzTraP2, band interpolation and Boltzmann transport (12 atoms, 6 bands, 5,975 irreducible k-points): 2.5 min on 32 vCPUs (Intel Xeon).", "Together these used 3.6 vCPU-hours."]}}